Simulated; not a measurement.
{"formula": "Pd2Au3Sn8", "space_group": "P2/m", "property": "electric field gradients and quadrupole couplings", "method": {"name": "r²SCAN", "program": "our DFT code", "known_error": "These runs use's own PAW data, which differ from the ground state's."}, "notes": ["The gradients are for atoms at rest. Vzz is the tensor's principal value of largest size. A coupling is the size of eQVzz/h, for the isotope's tabulated quadrupole moment Q (Stone, IAEA, INDC(NDS)-0833, 2021). A site's number counts its element's sites in the structure's order.", "Spin–orbit coupling is left out, which can move the gradients at and beside Au and Sn. In our tests it moved some heavy elements' by next to nothing, and Bi's in Bi₂Se₃ by over half.", "The remaining notes are on the crystal's structure and ground state.", "r²SCAN puts grey tin, the reference for Sn, about 0.1 eV per atom too far below white tin, the metal (against the real difference in Mehl et al., arXiv:2010.07168). So a metal's formation energy can be about 0.1 eV too high for each Sn atom, as our fit to measured intermetallics also finds, with a wide scatter. That changes its energy above the hull only where elemental Sn is a competing phase."], "caution": "Some of these results are doubtful; see the notes after them.", "structure": {"cell": {"a": 8.878, "b": 4, "c": 8.891, "beta": 102.26}, "sites": [["Pd", "2m", 0.2521, 0, 0.2549], ["Au", "1a", 0, 0, 0], ["Au", "2n", 0.2512, 0.5, 0.7383], ["Sn", "2m", 0.0291, 0, 0.6723], ["Sn", "2m", 0.4708, 0, 0.8256], ["Sn", "2n", 0.2232, 0.5, 0.0393], ["Sn", "2n", 0.3314, 0.5, 0.4567]], "relaxed_in": "r²SCAN", "starting_structure": "a calculated one from the Alexandria database"}, "values": {"sites": {"Pd": {"Vzz_1e21_V_per_m2": -4.64, "asymmetry": 0.83, "isotope": "105Pd", "quadrupole_coupling_size_MHz": 74.0, "highest_NQR_line_MHz": 20.1}, "Au1": {"Vzz_1e21_V_per_m2": -24.0, "asymmetry": 0.52, "Vzz_axis": "towards a neighbouring Pd", "isotope": "197Au", "quadrupole_coupling_size_MHz": 317, "highest_NQR_line_MHz": 165}, "Au2": {"Vzz_1e21_V_per_m2": 9.33, "asymmetry": 0.09, "Vzz_axis": "along b", "isotope": "197Au", "quadrupole_coupling_size_MHz": 123, "highest_NQR_line_MHz": 61.8}, "Sn1": {"Vzz_1e21_V_per_m2": -9.41, "asymmetry": 0.16}, "Sn2": {"Vzz_1e21_V_per_m2": -9.63, "asymmetry": 0.6}, "Sn3": {"Vzz_1e21_V_per_m2": 10.6, "asymmetry": 0.34}, "Sn4": {"Vzz_1e21_V_per_m2": -5.39, "asymmetry": 0.55}}}, "ground_state": {"method": "r²SCAN", "program": "our DFT code", "energy_above_hull_meV_per_atom": 31, "magnetic_order": "none"}, "notes_on_the_results": {"notes": ["At Au2, a coarser mesh of k-points changes the gradient by 8%.", "By Löwdin's projections in our DFT code, Au1's d orbitals hold 9.62 electrons, and dxy + dx²−y² − (dxz + dyz)/2 − dz² is +0.01, with z along the axis of Vzz; Au2's d orbitals hold 9.55 electrons, and dxy + dx²−y² − (dxz + dyz)/2 − dz² is −0.01, with z along the axis of Vzz. These counts move charge from anions to cations, so they compare only between sites with like neighbours, and to about 0.03 electron. A positive imbalance makes Vzz more positive, but uneven p orbitals, which aren't counted, often outweigh it.", "The gradient at Pd is what is left of large parts that cancel. In our repeats of gradients over 0.3 × 10²¹ V/m² that passed our other checks, our DFT code's and VASP's sizes differed by over a quarter at 3 of 36 sites of Pd.", "The gradient at Au1 and Au2 is less sure than the known error says. Those of linear gold(I) were 11 to 38% too small, and those of square-planar gold(III) up to 1.9 mm/s off, most of all where the measured one is near zero.", "At Pd, Sn1, Sn2, Sn3 and Sn4, a coarser mesh of k-points may change the gradient by up to a quarter, or by 0.04 × 10²¹ V/m² where it is small.", "Where the asymmetry is near 1, Vzz's sign and axis say little."]}, "run_times": {"this_property": ["Our DFT code, r²SCAN single point with electric field gradients (13 atoms, 576 k-points): 57 s on 16 vCPUs (Intel Xeon).", "Our DFT code, r²SCAN single point with electric field gradients on a coarser k-mesh as a check (13 atoms, 294 k-points): 64 s on 4 vCPUs (Intel Xeon).", "Our DFT code, r²SCAN single point (13 atoms, 294 k-points): 25 s on 16 vCPUs (AMD EPYC).", "Together these used 26 vCPU-minutes."]}}